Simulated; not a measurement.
{"formula": "Cd2PdF8", "space_group": "C2/m", "property": "band gap", "method": {"name": "HSE06, without phonons or spin–orbit coupling, but for the values that name the coupling", "program": "dft", "known_error": "We have no test on such crystals, and in our tests on nine compounds of Pd, Pt or Ir without moments, none an oxide, fluoride or chloride, HSE06 missed the measured gap by 0.3 eV on average, either way."}, "notes": ["If this gap lies between the filled and the empty d levels of Pd, excitations within that shell can absorb light far below it.", "HSE06's band edges were sought on its k-mesh, at points where the ground state's bands lie at or near their edges, and where its own levels pointed to a narrower gap. So a place that symmetry doesn't fix is usually taken from those bands, and is only rough.", "Coordinates of k are in the reciprocal axes of the conventional cell."], "values": {"band_gap_eV": 4.07, "gap_type": "indirect", "valence_top_at": "near k = (0.4, 0, −0.4)", "conduction_bottom_at": "zone-boundary point k = (0, 0, 0.5)", "least_direct_gap_eV": 4.1, "least_direct_gap_at": "near k = (0, 0, 0.33)", "band_gap_with_spin_orbit_eV": 4.06}, "structure": {"cell": {"a": 9.502, "b": 7.173, "c": 4.421, "beta": 98.71}, "sites": [["Cd", "4i", 0.3541, 0, 0.1892], ["Pd", "2a", 0, 0, 0], ["F", "4i", 0.1429, 0, 0.3531], ["F", "4i", 0.4081, 0, 0.7127], ["F", "8j", 0.1213, 0.1844, 0.8583]], "relaxed_in": "r²SCAN", "starting_structure": "a calculated one from the Alexandria database"}, "ground_state": {"method": "r²SCAN", "program": "dft", "energy_above_hull_meV_per_atom": 41, "band_gap_eV": 2.46, "magnetic_order": "none"}, "notes_on_the_results": {"notes": ["The gap with spin–orbit coupling is HSE06's, less the 0.01 eV that the coupling takes from the gap in r²SCAN on this structure."]}, "run_times": {"this_property": ["HSE06 single point with band energies (11 atoms, 75 k-points, bands at 7 k-points): 32 s on 16 vCPUs (Intel Xeon).", "r²SCAN+SOC single point with band energies (11 atoms, 64 k-points, with a search for the band edges over many further k-points): 16 s on 16 vCPUs (Intel Xeon).", "Together these used 13 vCPU-minutes.", "Of these, the runs added for a study of the band edges with spin–orbit coupling (methods run: r²SCAN+SOC) used 4.3 vCPU-minutes.", "A calculation may also rest on runs that weren't added for it."]}}